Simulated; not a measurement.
{"formula": "Na4Li2SnO5", "space_group": "I4mm", "property": "Mössbauer parameters", "of": {"nucleus": "119Sn"}, "method": {"name": "r²SCAN", "program": "dft", "known_error": "In our tests its isomer shifts missed 27 measured ones by 0.12 mm/s on average, and its splittings were typically a quarter off, and too large for tin(II)."}, "notes": ["The parameters are for atoms at rest. Velocities are for the γ ray of 23.87 keV. The splitting has the sign of eQVzz, for the excited level's tabulated quadrupole moment Q of −132 mb (Stone, IAEA, INDC(NDS)-0833, 2021).", "The isomer shift is against CaSnO₃ or SnO₂, from the density at the nucleus by a straight line that is fitted to the measured shifts of 27 sites. How well it ranks similar crystals hasn't been tested.", "Spin–orbit coupling is left out, which can move the gradients at and beside Sn. In our tests it moved some heavy elements' by next to nothing, and Bi's in Bi₂Se₃ by over half.", "The remaining notes are on the crystal's structure and ground state.", "The gap in r²SCAN is typically 20 to 30% too narrow, by our tests."], "values": {"sites": {"Sn": {"isomer_shift_mm_per_s": 0.48, "quadrupole_splitting_mm_per_s": -0.15, "Vzz_1e21_V_per_m2": 1.86, "asymmetry": 0, "Vzz_axis": "along c (towards a neighbouring O)"}}}, "structure": {"cell": {"a": 7.25, "c": 5.231}, "sites": [["Na", "8c", 0.2007, 0.2007, 0], ["Li", "4b", 0, 0.5, 0.1246], ["Sn", "2a", 0, 0, 0.4401], ["O", "2a", 0, 0, 0.8173], ["O", "8d", 0.2818, 0, 0.3496]], "relaxed_in": "r²SCAN", "starting_structure": "a calculated one, made by putting other elements into a structure from the Materials Project or the Crystallography Open Database and relaxing it with the learned potential PET-OMat"}, "ground_state": {"method": "r²SCAN", "program": "dft", "energy_above_hull_meV_per_atom": 25, "magnetic_order": "none"}, "notes_on_the_results": {"notes": ["By Löwdin's projections, Sn's valence shell holds 0.91 s and 1.62 p electrons, of which the p orbital along the axis of Vzz holds 0.54 electrons, and the two across it 0.54 each on average. These counts move charge from anions to cations, so they compare only between sites with like neighbours, and to about 0.03 electron. In our tests an imbalance of under 0.2 electron followed the gradient poorly. In a few test crystals an s electron was worth about +3.6 mm/s of shift, and a p electron −0.4."]}, "run_times": {"this_property": ["r²SCAN single point with electric field gradients (12 atoms, 7×7×7 k-mesh): 15 s on 4 vCPUs (Intel Xeon).", "r²SCAN single point (12 atoms, 7×7×7 k-mesh): 20 s on 4 vCPUs (Intel Xeon).", "Together these used 2.3 vCPU-minutes."]}}